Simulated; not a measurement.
{"series": "MoO2F2*, on the clean faces of conductors", "what_changes": "the face", "about": "These values are gathered from the members' own records, and the series may have further members that aren't given here. A pair of members is compared in the methods that have both. The methods disagree on it if two put it in opposite orders, each by more than any stated margin, and it's otherwise too close to tell if one is within that margin. Signs are counted likewise. A percentage is null where the mean size is within the margin. Agreement between methods doesn't show that they're right.", "quantities": [{"quantity": "the energy of MoO2F2(g) → MoO2F2*, in eV", "methods_and_checks": ["Plane-wave PAW DFT. rev-vdW-DF2 made the structures and vibrations, from starts that learned potentials proposed, and r²SCAN+rVV10, optB88-vdW and RPBE are single points on those structures. optB88-vdW is close kin to rev-vdW-DF2, so their agreement shows little, and RPBE has no dispersion, so it binds large fragments too weakly. A star marks what is adsorbed. Each fragment is alone in its cell on a clean face, where a film that grows is crowded and rough. Energies are electronic, with no zero-point energy unless they say so. Against 9 binding energies of H, O and small molecules on Ru, Rh and Ir, derived from measurements, the mean absolute error was 0.33 eV (29% of the mean size) in rev-vdW-DF2, 0.49 (43%) in r²SCAN+rVV10, 0.33 (29%) in optB88-vdW and 0.29 (25%) in RPBE. In rev-vdW-DF2, all of them were too strong. RPBE's error is mostly that of NH₃ and two alkanes, which it binds too weakly or not at all. In rev-vdW-DF2, 7 differences between them of over 0.2 eV (0.61 on average) were 25% off, and 100% had the right sign. So rev-vdW-DF2 missed our pass mark (0.2 eV and 25%, with differences under 50% off and 85% right in sign). Trends between faces are barely tested. No measured case had a halogen, a precursor or a large ligand, or was on Mo or a compound. In all 26 whole reactions that were checked against tabulated enthalpies (of metal halides, carbonyls and RuO₄), all four methods put the way from the gaseous precursor to the film too far uphill, by a mean 1.6 to 1.9 eV a molecule (47% to 57% of the mean size). Their spread doesn't show this error, and how it's shared among the steps is unknown."], "members": [{"member": "Mo(110)", "rev-vdW-DF2": -4.05, "r²SCAN+rVV10": -4.54, "optB88-vdW": -4.08, "RPBE": -2.51}, {"member": "Mo(111)", "rev-vdW-DF2": -5.49, "r²SCAN+rVV10": -6.21, "optB88-vdW": -5.46, "RPBE": -3.85}, {"member": "Mo(321)", "note": "In DFT 1 of its 5 starts didn't stay whole, and the lowest of those became MoO2F* + F*, so this minimum may be a high and short-lived one, whose energy is no guide to how strongly the face binds it.", "rev-vdW-DF2": -5.18, "r²SCAN+rVV10": -5.87, "optB88-vdW": -5.16, "RPBE": -3.37}], "agreement": {"margin": 0.05, "all methods but RPBE": {"on_each_member's_sign": {"agree": 3, "disagree": 0}, "on_each_pair's_order": {"agree": 3, "disagree": 0}}, "all methods": {"on_each_member's_sign": {"agree": 3, "disagree": 0}, "on_each_pair's_order": {"agree": 3, "disagree": 0}}, "r²SCAN+rVV10 against rev-vdW-DF2": {"on_each_member's_sign": {"agree": 3, "disagree": 0}, "on_each_pair's_order": {"agree": 3, "disagree": 0}, "mean_difference": -0.633, "mean_absolute_difference_as_percent_of_the_mean_size": 12.9, "mean_absolute_difference_in_changes_between_members_as_percent_of_their_mean_size": 16.0}, "optB88-vdW against rev-vdW-DF2": {"on_each_member's_sign": {"agree": 3, "disagree": 0}, "on_each_pair's_order": {"agree": 3, "disagree": 0}, "mean_difference": 0.00667, "mean_absolute_difference_as_percent_of_the_mean_size": 0.5, "mean_absolute_difference_in_changes_between_members_as_percent_of_their_mean_size": 4.2}, "RPBE against rev-vdW-DF2": {"on_each_member's_sign": {"agree": 3, "disagree": 0}, "on_each_pair's_order": {"agree": 3, "disagree": 0}, "mean_difference": 1.66, "mean_absolute_difference_as_percent_of_the_mean_size": 33.9, "mean_absolute_difference_in_changes_between_members_as_percent_of_their_mean_size": 18.7}}}]}